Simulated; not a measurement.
{"formula": "ThTl2Po3", "space_group": "C2/m", "property": "Bader charges", "method": {"name": "r²SCAN+rVV10, with Bader's analysis of the density", "program": "our DFT code", "known_error": "In our tests on over 100 crystals, our DFT code's and VASP's mean charges of an element differed by 0.01 e in the median, and by about 0.3 e at most, in perchlorates, where our DFT code's match a calculation with all the electrons."}, "notes": ["Sites are numbered by element in the order of the structure's list, and are given only where an element's atoms differ by 0.05 e or more.", "A Bader charge is not an oxidation state: in a salt it's usually smaller, and in an alloy it also counts how the atoms share the space.", "Our own script averages the atoms' charges, and gives any maximum of the density on a bond between two like atoms of a non-metal or metalloid to those atoms.", "The values leave out spin–orbit coupling.", "The remaining notes are on the crystal's structure and ground state.", "Nearly all the compounds of Po from which the hull is built are copies of like elements' compounds, so a missing competing phase is likelier than usual.", "Without spin–orbit coupling, the gap in r²SCAN+rVV10 of a compound of Pb, Bi or Po can be far wider than the real one, as it is in PbTe and Bi₂Te₃.", "With spin–orbit coupling a gap in r²SCAN+rVV10 is usually too narrow, so it needn't be nearer the real one than the gap without."], "structure": {"cell": {"a": 8.197, "b": 14.039, "c": 8.509, "beta": 108.15}, "sites": [["Th", "4g", 0, 0.3315, 0], ["Tl", "2a", 0, 0, 0], ["Tl", "2d", 0, 0.5, 0.5], ["Tl", "4h", 0, 0.1574, 0.5], ["Po", "4i", 0.281, 0, 0.7781], ["Po", "8j", 0.2432, 0.3221, 0.7659]], "relaxed_in": "r²SCAN+rVV10", "starting_structure": "a guess, made by putting other elements into another crystal's structure, with its cell estimated from like compounds, by learned potentials and a fit to DFT's volumes"}, "values": {"mean_charges_e": {"Th": 1.89, "Tl": 0.4, "Po": -0.9}, "charges_of_unlike_sites_e": {"Tl1": 0.35, "Tl2": 0.42, "Tl3": 0.42}, "mean_basin_volumes_Å3": {"Th": 26.0, "Tl": 33.2, "Po": 46.7}}, "ground_state": {"method": "r²SCAN+rVV10", "program": "our DFT code", "energy_above_hull_meV_per_atom": 0, "magnetic_order": "none"}, "run_times": {"this_property": ["Our DFT code, r²SCAN+rVV10 single point with Bader charges (12 atoms, 100 k-points): 18 s on 16 vCPUs (Intel Xeon)."]}}